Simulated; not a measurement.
{"formula": "Gd2Mo2O7", "space_group": "I4_1/a", "property": "a calculation that gave no result", "of": {"calculation": "a slab", "settings": {"faces": 3, "most_electrons": 3000, "hybrid_electrons": 1200, "states": true, "thickness": 12, "hybrid": true}, "face": "(1 1 2)", "cut": "1 of 2"}, "method": {"name": "a slab, for the crystal as relaxed in r²SCAN+U (U = 2.7 eV on Mo)", "program": "dft"}, "notes": ["The remaining notes are on the crystal's structure and ground state.", "The gap in r²SCAN+U may be too narrow, but a U on Mo or W can also open a gap in a crystal that is really a metal.", "r²SCAN+U can choose the wrong magnetic order, or give one to a crystal that really has none.", "With a U, an order of the d orbitals can distort a crystal far more than it really does."], "structure": {"origin_choice": 2, "cell": {"a": 7.346, "c": 10.361}, "sites": [["Gd", "8c", 0, 0, 0], ["Mo", "8d", 0, 0, 0.5], ["O", "4a", 0, 0.25, 0.125], ["O", "8e", 0, 0.25, 0.4153], ["O", "16f", 0.2086, 0.0366, 0.6328]], "relaxed_in": "r²SCAN+U (U = 2.7 eV on Mo)", "starting_structure": "a calculated one from the Materials Project"}, "ground_state": {"method": "r²SCAN+U", "program": "dft", "energy_above_hull_meV_per_atom": 0, "magnetic_order": "ferromagnetic"}, "notes_on_the_results": {"notes": ["The slab of (1 1 2) gave no values. A run needed more time or memory than it was given.", "The remaining notes are on the crystal's structure and ground state.", "The crystal's relaxation began in space group Fd-3m with 22 atoms in the primitive cell, and didn't keep that symmetry."]}, "run_times": {"this_calculation": ["The learned potential PET-OMat, first guess at the structure, which DFT may not use (22 atoms): 8 s on 4 vCPUs (Intel Xeon).", "The learned potential PET-OMat, screening and relaxations of candidate slabs, 4 runs: from 80 s (at most 96 atoms, 1 face) to 4.6 min (at most 96 atoms, 8 faces) on 16 vCPUs (Intel Xeon), summing to 10 min.", "r²SCAN+U single point, with its SCF unconverged (66 atoms, 16 k-points, spin-polarised, cell with vacuum): 2.7 h on 16 vCPUs (AMD EPYC).", "r²SCAN+U single point, with its SCF unconverged (110 atoms, 12 k-points, spin-polarised, cell with vacuum): 4.9 h on 32 vCPUs (AMD EPYC).", "r²SCAN+U single point, unfinished, 2 runs (spin-polarised, cell with vacuum): 5.0 h (66 atoms, 16 k-points) and 5.0 h (110 atoms, 12 k-points) on 32 vCPUs (AMD EPYC).", "r²SCAN+U relaxation in a fixed cell, 2 runs (spin-polarised): 17 min (22 atoms, 120 k-points, 9 steps) and 73 min (66 atoms, 9 k-points, cell with vacuum, 13 steps) on 16 vCPUs (AMD EPYC).", "r²SCAN+U relaxation in a fixed cell (110 atoms, 9 k-points, spin-polarised, cell with vacuum, 13 steps): 1.8 h on 32 vCPUs (AMD EPYC).", "r²SCAN+U single point, 4 runs (spin-polarised): from 58 s (22 atoms, 120 k-points) to 11 min (66 atoms, 12 k-points, cell with vacuum) on 16 vCPUs (AMD EPYC), summing to 19 min.", "r²SCAN+U single point, 4 runs (spin-polarised): from 4.3 min (22 atoms, 864 k-points) to 3.8 h (110 atoms, 12 k-points, cell with vacuum) on 32 vCPUs, summing to 7.0 h.", "r²SCAN+U single point with band energies (110 atoms, 12 k-points, bands at 17 k-points, spin-polarised, cell with vacuum): 57 min on 32 vCPUs (Intel Xeon).", "r²SCAN+U single point with band energies, 2 runs (22 atoms, bands at 1 k-point, spin-polarised): 44 s (3×3×3 k-mesh) and 81 s (4×4×4 k-mesh) on 4 vCPUs (AMD EPYC).", "HSE06 single point with band energies, 2 runs (22 atoms, 3×3×3 k-mesh, bands at 2 k-points, spin-polarised): 2.3 to 3.6 min each on 16 vCPUs (AMD EPYC).", "PBEsol+U single point, 2 runs (22 atoms, 2×2×2 k-mesh, spin-polarised): 15 to 22 s each on 4 vCPUs (Intel Xeon).", "PBEsol+U search for the lowest filling of the orbitals (22 atoms, 2×2×2 k-mesh, spin-polarised, light settings): 61 s on 4 vCPUs (AMD EPYC).", "HSE06 single point (66 atoms, 6 k-points, spin-polarised, cell with vacuum): 1.7 h on 32 vCPUs (AMD EPYC).", "r²SCAN+U single point, out of memory (110 atoms, 12 k-points, spin-polarised, cell with vacuum): 18 s on 32 vCPUs (AMD EPYC).", "Together these used 922 vCPU-hours."]}}